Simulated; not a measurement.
{"formula": "FeTe2", "space_group": "Pnnm", "property": "relaxed structure and ground state", "method": {"name": "BEEF-vdW", "program": "VASP 6.6.1", "in_general": "The crystal is relaxed with density functional theory in VASP, a plane-wave PAW code, using BEEF-vdW, a nonlocal van der Waals functional that was trained on molecules, solids and surfaces, with spin. DFT starts from a learned potential's guess (PET-MAD or PET-OMat) where that lies near the starting structure, and from the starting structure too where the guess goes far. A few collinear magnetic orders are tried wherever a moment survives, and the relaxation keeps the starting symmetry unless such an order lowers it. All this is at 0 K, for perfectly ordered crystals, without zero-point energy, spin–orbit coupling or a Hubbard U. VASP gives the energies, forces and stresses, and our own optimiser moves the atoms and the cell, with the stress corrected for the finite cutoff.", "caveats": ["Spin–orbit coupling, which is left out, may narrow or close this gap. In our tests on 257 tellurides, pooled over methods from PBE and r²SCAN to hybrids and G₀W₀, it took 0.2 eV off the gap in the median, and up to 0.6."]}, "structure": {"cell": {"a": 5.29, "b": 6.296, "c": 3.915}, "sites": [["Fe", "2a", 0, 0, 0], ["Te", "4g", 0.2267, 0.3616, 0]], "relaxed_in": "BEEF-vdW", "starting_structure": "a calculated one from the Materials Project", "before_relaxation": {"space_group": "Pnnm", "cell": {"a": 5.244, "b": 6.243, "c": 3.874}, "sites": [["Fe", "2a", 0, 0, 0], ["Te", "4g", 0.2243, 0.3628, 0]]}}, "values": {"volume_Å3_per_atom": 21.73, "density_g_per_cm3": 7.92, "formation_energy_eV_per_atom": -0.09, "band_gap_eV": 0.1, "least_direct_gap_eV": 0.64, "magnetic_order": "none"}, "notes_on_the_results": {"notes": ["Relaxed FeTe₂: space group Pnnm, 6 atoms in the primitive cell, 21.73 Å³ per atom, 7.92 g/cm³", "Neighbours: Fe has 6 Te (2 at 2.57 and 4 at 2.58 Å) [FeTe₆ octahedron, angles 82 to 98°]. Te has 3 Fe (1 at 2.57 and 2 at 2.58 Å) and 1 Te at 2.96 Å. The shortest Fe–Fe distance is 3.92 Å.", "Formation energy: −0.090 eV per atom, from ferromagnetic bcc Fe (space group Im-3m) and trigonal Te (space group P3_121).", "Magnetism: no moments. No lower state came from starting with parallel or opposed spins.", "Band gap (BEEF-vdW): 0.10 eV, indirect, from a point near k = (0.29, 0, 0) to the zone-boundary point k = (0, 0.5, 0.5). The least direct gap is 0.64 eV, at a point near k = (0.19, 0, 0). Spin–orbit coupling, which is left out, may narrow or close this gap. In our tests on 257 tellurides, pooled over methods from PBE and r²SCAN to hybrids and G₀W₀, it took 0.2 eV off the gap in the median, and up to 0.6. Here k is in the reciprocal axes of the conventional cell."]}, "run_times": {"this_calculation": ["The learned potential PET-OMat, first guess at the structure, which DFT may not use (6 atoms): 9 s on 4 vCPUs (AMD EPYC).", "VASP, BEEF-vdW single point, 12 runs: from 29 s (6 atoms, 72 k-points, light settings) to 60 min (12 atoms, 90 k-points, spin-polarised, light settings) on 16 vCPUs, summing to 2.0 h.", "The learned potential PET-OMat, finite-difference Hessian to precondition DFT's relaxation (6 atoms): 10 s on 4 vCPUs (Intel Xeon).", "VASP, BEEF-vdW relaxation (6 atoms, 160 k-points, 3 steps): 77 s on 16 vCPUs (Intel Xeon).", "VASP, BEEF-vdW single point with band energies (6 atoms, 160 k-points, bands at 233 k-points): 81 s on 16 vCPUs (Intel Xeon).", "Together these used 33 vCPU-hours."]}}